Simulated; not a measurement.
{"formula": "K2Zr(BO3)2", "space_group": "R-3m", "property": "band gap", "method": {"name": "HSE06, without phonons or spin–orbit coupling, but for the values that name the coupling", "program": "dft"}, "structure": {"cell": {"a": 5.297, "c": 17.456}, "sites": [["K", "6c", 0, 0, 0.21], ["Zr", "3a", 0, 0, 0], ["B", "6c", 0, 0, 0.404], ["O", "18h", 0.15, 0.85, 0.5955]], "relaxed_in": "r²SCAN", "starting_structure": "a measured one from the Crystallography Open Database"}, "values": {"band_gap_eV": 5.3, "gap_type": "direct", "valence_top_at": "Γ", "conduction_bottom_at": "Γ", "least_direct_gap_eV": 5.3, "band_gap_with_spin_orbit_eV": 5.3}, "ground_state": {"method": "r²SCAN", "program": "dft", "energy_above_hull_meV_per_atom": 0, "band_gap_eV": 4.14, "magnetic_order": "none"}, "notes_on_the_results": {"notes": ["Spin–orbit coupling doesn't change the gap in r²SCAN on this structure, and so is taken not to change HSE06's."], "on_the_method": {"known_error": "In our tests on crystals other than halides to which it gave 4 to 6 eV, HSE06 missed 14 measured band gaps by 0.4 eV on average, nearly always too narrow, and 28 edges of absorption by as much, either way."}}, "run_times": {"this_property": ["HSE06 single point with band energies (11 atoms, 50 k-points, bands at 1 k-point): 9 s on 16 vCPUs (AMD EPYC).", "r²SCAN+SOC single point with band energies (11 atoms, 108 k-points, with a search for the band edges over many further k-points): 6 s on 16 vCPUs (AMD EPYC).", "Together these used 4.0 vCPU-minutes.", "Of these, the runs added for a study of the band edges with spin–orbit coupling (methods run: r²SCAN+SOC) used 96 vCPU-seconds.", "A calculation may also rest on runs that weren't added for it."]}}